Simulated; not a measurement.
{"formula": "Na3Gd(CO3)3", "space_group": "Ama2", "property": "relaxed structure and formation energy", "method": {"name": "r²SCAN", "program": "dft", "known_error": "On oxides and halides in our tests, it missed measured formation enthalpies by 0.07 eV per atom and volumes by 1% on average. Its competing phases and elements may have used any of our builds. Put on one zero, their energies agreed within 0.13 meV per atom in nine of ten, but about one magnetic run in fifty ended in another state."}, "notes": ["A learned potential took the relaxation's first steps, and DFT finished it. No distortion of lower symmetry was looked for, except any that an order of spins or orbitals brings, so the crystal may be unstable against one.", "The hull is built from a list of measured and predicted phases of these elements, in the same method. Most of those were relaxed by a learned potential and then loosely by DFT, which in a few left the potential's cell as it was.", "A label such as Na1 counts that element's sites, in the structure's order.", "Our list of phases has no other structure of this formula, so none was compared.", "The gap in r²SCAN is typically 20 to 30% too narrow, by our tests.", "r²SCAN can choose the wrong magnetic order, or give one to a crystal that really has none."], "caution": "Some of these results are doubtful; see the notes after them.", "values": {"formation_energy_eV_per_atom": -2.14, "energy_above_hull_meV_per_atom": 0, "cohesive_energy_eV_per_atom": 5.62, "band_gap_eV": 4.44, "density_g_per_cm3": 3.51, "volume_Å3_per_atom": 12.03, "magnetic_order": "ferromagnetic", "kind_of_order_is_decided_in_this_method": false, "net_moment_μB_per_formula_unit": 7.0, "dimensions_of_bonding": 3, "is_polar": true, "nearest_neighbours_Å": {"C–O": 1.28, "Na–O": 2.27, "Gd–O": 2.39}, "neighbours": {"Na1": "8 O at 2.39 to 2.61 Å", "Na2": "7 O (6 at 2.27 to 2.42 and 1 at 3.05 Å)", "Na3": "9 O at 2.37 to 2.67 Å", "Gd": "9 O at 2.39 to 2.50 Å", "C1 and C2": "3 O at 1.28 to 1.31 Å", "O1": "1 C at 1.31 Å, 4 Na (1 at 2.37, 2 at 2.61 and 1 at 3.05 Å) and 1 Gd at 2.41 Å", "O2, O3 and O4": "1 C at 1.28 Å, 2 Na at 2.37 to 2.67 Å and 1 Gd at 2.39 to 2.50 Å", "O5": "1 C at 1.29 Å, 3 Na (1 at 2.32, 1 at 2.50 and 1 at 2.64 Å) and 1 Gd at 2.45 Å", "O6": "1 C at 1.28 Å, 3 Na (1 at 2.27 and 2 at 2.56 Å) and 1 Gd at 2.44 Å"}, "shortest_distances_of_other_pairs_Å": {"Na–C": 2.73, "Na–Na": 3.14, "Na–Gd": 3.28}, "lowest_mixture_of_other_formulas": [{"formula": "NaGd(CO3)2", "space_group": "Pmc2_1", "share_of_atoms": 0.625, "formation_energy_eV_per_atom": -2.263, "structure_is_by_analogy": true}, {"formula": "Na2CO3", "space_group": "C2/m", "share_of_atoms": 0.375, "formation_energy_eV_per_atom": -1.875, "structure_is_from": "the Materials Project"}], "energy_above_that_mixture_meV_per_atom": -22}, "measured": ["Measured at an unlisted temperature: a = 9.926 Å, b = 10.992 Å and c = 7.120 Å (Luo et al., CrystEngComm, 2014; COD 7216450). The relaxed volume is 0.9% smaller. In the measured cell, the relaxed fractional coordinates put every atom within 0.03 Å of its measured place.", "Measured: volume 12.14 Å³/atom (293 K, diffraction)."], "structure": {"cell": {"a": 9.917, "b": 10.948, "c": 7.088}, "sites": [["Na", "4a", 0, 0, 0], ["Na", "4b", 0.25, 0.0181, 0.3167], ["Na", "4b", 0.25, 0.2955, 0.4301], ["Gd", "4b", 0.25, 0.2279, 0.9291], ["C", "4b", 0.25, 0.0122, 0.702], ["C", "8c", 0.0013, 0.2947, 0.7563], ["O", "4b", 0.25, 0.0097, 0.8864], ["O", "4b", 0.25, 0.1169, 0.6215], ["O", "4b", 0.25, 0.4128, 0.108], ["O", "8c", 0.0119, 0.1935, 0.8447], ["O", "8c", 0.1093, 0.3589, 0.7303], ["O", "8c", 0.1134, 0.1662, 0.1982]], "relaxed_in": "r²SCAN", "before_relaxation": {"source": "a measured one from the Crystallography Open Database", "space_group": "Ama2", "cell": {"a": 9.926, "b": 10.992, "c": 7.12}, "sites": [["Na", "4a", 0, 0, 0], ["Na", "4b", 0.25, 0.0181, 0.3188], ["Na", "4b", 0.25, 0.2938, 0.4343], ["Gd", "4b", 0.25, 0.2282, 0.9321], ["C", "4b", 0.25, 0.0123, 0.7036], ["C", "8c", 0.0005, 0.2957, 0.7571], ["O", "4b", 0.25, 0.0093, 0.8883], ["O", "4b", 0.25, 0.1154, 0.6249], ["O", "4b", 0.25, 0.4125, 0.1114], ["O", "8c", 0.0106, 0.1955, 0.8489], ["O", "8c", 0.1091, 0.3584, 0.732], ["O", "8c", 0.1131, 0.1655, 0.1993]]}}, "notes_on_the_results": {"notes": ["The lowest orders that were compared lie within 1 meV per magnetic atom of each other, so in this method the crystal would order only below about 10 K, if at all, unless other pairs of spins couple more strongly.", "Through its 8 O, Na1 shares faces with 4 Na and 2 Gd, edges with 2 C, and corners with 4 Na, 2 Gd and 4 C. Through its 7 O, Na2 shares faces with 4 Na and 2 Gd, an edge with 1 C, and corners with 1 Na, 1 Gd and 5 C. Through its 9 O, Na3 shares faces with 4 Na and 2 Gd, edges with 3 C, and corners with 3 Na, 3 Gd and 3 C. Through its 9 O, Gd shares faces with 6 Na, edges with 3 C, and corners with 6 Na and 3 C. Through its 3 O, each C shares edges with 2 Na and 1 Gd, and corners with 4 Na and 1 Gd.", "The formation energy is relative to bcc Na, ferromagnetic hcp Gd, graphite and O₂ molecules.", "The relaxed crystal is itself among the listed phases, one from the Materials Project, and the Materials Project or the COD lists a sample in its space group.", "The magnetic order is undecided, since the lowest states are too close to rank with confidence.", "The gap depends on the order: in r²SCAN and on the same k-points, another state, with opposed spins and no net moment, has a gap that is 0.06 eV wider.", "Whether the band gap is direct is left open, since the calculated cell is nearly 2 copies of a smaller one, whose bands it folds together."]}, "run_times": {"relaxation_and_ground_state": ["The learned potential PET-OMat, first guess at the structure, which DFT may not use (32 atoms): 9 s on 4 vCPUs (Intel Xeon).", "r²SCAN single point, 2 runs (32 atoms, 32 k-points, spin-polarised): 35 s (light settings) and 48 s on 4 vCPUs (AMD EPYC).", "r²SCAN single point, 10 runs (spin-polarised): from 17 s (32 atoms, 32 k-points, light settings) to 55 s (32 atoms, 108 k-points) on 16 vCPUs (AMD EPYC), summing to 4.3 min.", "r²SCAN relaxation (32 atoms, 32 k-points, spin-polarised, 5 steps): 24 s on 16 vCPUs (AMD EPYC).", "r²SCAN single point with band energies, 2 runs (32 atoms, 108 k-points, spin-polarised): 40 s (bands at 9 k-points) and 61 s (bands at 54 k-points) on 16 vCPUs (AMD EPYC).", "Together these used 1.8 vCPU-hours."]}}